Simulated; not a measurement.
{"formula": "RhPtGa4", "space_group": "P4/mmm", "property": "optical response and colour of a metal", "method": {"name": "r²SCAN", "program": "dft", "known_error": "In our tests on 21 metals, its reflectance near 633 nm missed the measured one by 4 percentage points in the median, but by 19 to 28 in copper, TiN and AuAl₂, and in an earlier test by 38 in VN."}, "notes": ["The spectrum is that of independent particles, without local fields or spin–orbit coupling. The free electrons' damping isn't calculated, but taken as 0.1 eV. The transitions between bands are smeared by 0.1 eV, and their lifetimes, which would smooth peaks and dips, are left out.", "A reflectance is a flat surface's at normal incidence, and the colour is that of its mirror reflection in daylight. They and ε are means over polarisations. The film is free-standing and has that mean ε, and the sunlight is AM1.5G. The sphere is far smaller than the wavelength, and a value for a range is a mean over photon energy. The dip is the lowest clear local minimum from 390 to 750 nm, and its place is only rough.", "The lowest plasmon is taken as the first energy at which ε₁ rises through zero with an ε₂ under 2, or under 5 if that zero is sharp. The strongest peak of energy loss can lie far higher. Over 8 eV ε₁ often grazes zero, so the plasmon can be many eV wide, and another zero could have counted. Its energy hasn't been tested against measurement."], "structure": {"cell": {"a": 4.139, "c": 5.969}, "sites": [["Rh", "1a", 0, 0, 0], ["Pt", "1d", 0.5, 0.5, 0.5], ["Ga", "4i", 0, 0.5, 0.2432]], "relaxed_in": "r²SCAN", "starting_structure": "a calculated one from the Alexandria database"}, "values": {"unscreened_plasma_energy_of_free_electrons_eV": 7.72, "polarisation_of_plasmon_and_onset": "none, as they are those of the mean ε", "lowest_plasmon_eV": 14.92, "interband_onset_eV": null, "reflectance_percent": {"450 nm": 39, "550 nm": 62, "633 nm": 82, "650 nm": 84}, "permittivity_at_633_nm": {"ε1": -13, "ε2": 5.5}, "dip_in_reflectance": {"wavelength_nm": 430, "reflectance_percent": 39}, "interband_ε2": {"0.5 eV": 41, "0.75 eV": 31, "1 eV": 24, "1.25 eV": 17, "1.5 eV": 10, "2 eV": 4.6, "3 eV": 8.7, "5 eV": 4.1}, "plasmonic_quality_−ε1/ε2_at_633_nm": 2.3, "colour_CIELAB": {"L*": 84, "a*": 7, "b*": 24, "C*": 25}, "sunlight_absorbed_by_an_opaque_piece_percent": 25, "daylight_through_a_10_nm_film_percent": 49, "width_of_hyperbolic_range_eV": 0.0, "absorption_of_a_small_sphere_in_water_um2_per_um3": {"400 to 700 nm": 28, "700 to 1350 nm": 2.0}, "mean_interband_ε2_from_800_to_2500_nm": 23}, "ground_state": {"method": "r²SCAN", "program": "dft", "energy_above_hull_meV_per_atom": 52, "magnetic_order": "none"}, "notes_on_the_results": {"notes": ["The mean ε₁ first rises through zero at 2.85 eV, but with an ε₂ of 8.2 that is too damped to count as a plasmon. The lowest zero that is sharp, or has little loss, is the plasmon at 14.92 eV.", "Up to 8 eV, the mean ε₂ of the transitions between bands has local peaks of 14 at 3.8 eV and 5.8 at 6.4 eV. It is already over 1 at 0.3 eV, the lowest energy that is looked at, so no onset is given. A clear window, in which it stays under 1 just above the plasmon, is looked for only where the plasmon lies under 5 eV.", "At 633 nm, depending on the polarisation, it reflects 81% across c and 83% along c, a contrast of 2 points.", "Between 0.5 and 5 eV, a small sphere of it in water absorbs with its most prominent peak at 4.94 eV, where its cross-section for each volume is 114 μm² per μm³ and ε is −2.3 + 4.2i for the polarisation that absorbs most. The sphere's plasmon needs ε₁ near −3.5 and a small ε₂.", "From 5.59 eV to 5.83 eV, ε₁ is negative for one polarisation and positive for another, and that is the widest of several such stretches. But to count as hyperbolic it has to be larger in size than ε₂ in both, and no such range is 0.05 eV wide. Within that stretch it comes nearest at 5.71 eV, where ε is 1.2 + 5.7i across c and −1.1 + 5.5i along c."]}, "run_times": {"this_property": ["r²SCAN single point with independent-particle optics (6 atoms, 576 k-points, 87 bands, k·p interpolation between the k-points): 55 s on 4 vCPUs (AMD EPYC)."]}}